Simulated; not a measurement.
{"material": "amorphous SiO₂/largely crystalline HfO₂ with an oxide layer of 50% Mg and 50% V, at 3.6×10¹⁴ cations/cm²", "family": "thinner and thicker dipole layers between amorphous silica and largely crystalline hafnia", "design": {"dopant": "V", "codopant": "Mg", "share": 50, "cations": 4}, "added_cations_1e14_per_cm2": {"Mg": 1.81, "V": 1.81}, "method": "Learned potentials made this structure. NEP89 quenched the two films, and PET-MAD relaxed them, and then, with every mass set to 25 u, melted the middle of the stack at 5000 K, held it at 3200 K for 4.5 ps, cooled it to 1400 K in 9 ps and then to 100 K, and relaxed it. r²SCAN at 500 eV (PAW, Γ point, dipole correction) then relaxed it for up to 12 steps, towards 0.12 eV/Å. Atoms tagged 0 stayed where the potentials put them, and those tagged 2 moved as one body. The undoped stacks' and crystalline oxides' values were calculated beforehand in the DFT code, with the same PAW files. A threshold shift is the vacuum step of a blank, which is the same stack with a layer of HfO₂, less this stack's. The blank's layer has as many cations as this one. What HSE06 adds to the blank is taken from a blank with eight. No cell was tested for whether bonds still join the silica to the hafnia.", "check_against_measurements": "At this dose the method failed its check. With La, Al and Y, mean shifts from the blank were 0.165 V off, where predicting no shift gives 0.166, though the three came out in the measured order. From the stack with no layer, which wasn't the check's zero, they were 0.05 V off. The measured values were interpolated or scaled from other doses, and the other elements and quantities are unchecked at this one. Measured with Mg alone, in other stacks: −0.2 V (Ritzenthaler et al., ICICDT 2015) and −0.5 V (Sato et al., VLSI Symposium 2008), both at unknown doses. No measured shift was compared for V.", "limits": "There is no silicon channel, gate metal or fixed charge, and the layer was put at the interface by hand. The potentials have no explicit long-range electrostatics. PET-MAD's energies favour large dipoles more than r²SCAN's do, so it probably exaggerates differences between layers. The slab's free faces can set its gap. The melt's height is fixed by an assumed volume for each oxide, which the added thickness mostly repeats.", "note": "This is one small glass. Its step scatters from glass to glass by 0.6 to 1.2 V, depending on the layer, so only the mean of many is a prediction. A state's shares are as the DFT code divides it among the atoms, and another division would give other shares.", "zero_of_the_shifts": "The blank only adds HfO₂ to HfO₂, which should shift nothing, yet its vacuum step lies 0.21 ± 0.05 V from that of the stack with no layer, for an unknown cause. So the zero of these shifts is unsure by about that much, and those from the blank were mostly more negative than the measured ones. This layer's mean shift is negative from the blank and positive from the stack with no layer, so the calculation doesn't show which way it moves a threshold.", "threshold_shift_of_all_cells_V": {"mean": -0.188, "standard_error": 0.069, "cells": 125, "mean_from_the_stack_with_no_layer": 0.022}, "r2SCAN": {"vacuum_step_hafnia_less_silica_eV": -1.177, "slab_gap_eV": 2.235, "highest_filled_state_shares": {"O": 0.94, "Si": 0.02, "Hf": 0.03, "V": 0.0, "Mg": 0.0}, "lowest_empty_state_shares": {"O": 0.24, "Si": 0.0, "Hf": 0.03, "V": 0.72, "Mg": 0.01}, "threshold_shift_V": -0.365, "largest_force_left_eV_per_angstrom": 0.052, "dopants": {"Mg": {"effective_coordination_number": 4.2, "oxygen_bond_angstrom": 2.06, "share_of_its_oxygens_on_Si": 0.44, "share_of_its_oxygens_on_Hf": 0.67}, "V": {"effective_coordination_number": 4.27, "oxygen_bond_angstrom": 1.769, "share_of_its_oxygens_on_Si": 0.0, "share_of_its_oxygens_on_Hf": 0.8}}, "Si_O_Si_bridges": 43, "oxygens_on_one_Si": 10, "O_O_bonds": 0}, "structure_from_the_learned_potentials": {"cell_angstrom": [10.5, 10.5, 28.0], "elements": "O Si Si Si O O O Si O O O O O O O Si O O Si Si O O Si O O Si O O Si O Si O Si O Si O O O Si O O O O O Si Si O O O Si O O O O Si O O Si O O O O O Si O Si O Si Si Si O O O O O Hf O Hf O O Hf Hf Hf Hf Hf O O O Hf O O O O Hf O Hf O O O O O O O O O O O O O Hf O Hf Hf O Hf Hf O O O O Hf Hf O O O Hf O O Hf O Hf Hf Hf O O O Hf O O O O Hf O O O O V O Mg O V Mg O O O", "tags": "11101010011010101100010010001110100001111110111101101010100001010011101011112111111121212122222122121222122212212221111121112221112222112212212111111111111", "positions_angstrom": [[1.297, 6.544, 15.088], [6.372, 9.711, 10.373], [1.664, 8.603, 11.803], [6.634, 8.382, 7.519], [3.548, 2.752, 17.048], [3.826, 2.789, 8.834], [7.065, 0.662, 10.617], [9.465, 2.589, 8.287], [0.504, 2.255, 7.823], [8.71, 5.672, 15.249], [9.015, 7.415, 10.811], [0.215, 10.23, 7.781], [6.767, 8.62, 11.512], [9.564, 5.928, 6.1], [4.806, 10.073, 10.26], [0.152, 10.073, 6.145], [0.354, 3.087, 11.158], [7.397, 3.303, 11.093], [8.408, 1.641, 5.85], [4.251, 2.934, 7.294], [5.741, 6.997, 7.521], [1.154, 1.164, 12.71], [5.97, 5.375, 7.442], [7.142, 5.053, 6.378], [9.877, 0.382, 14.457], [5.689, 0.572, 6.112], [8.088, 7.968, 6.976], [10.138, 7.206, 8.41], [0.297, 1.513, 11.382], [0.862, 5.068, 12.794], [6.5, 4.564, 10.513], [8.391, 1.663, 7.485], [3.732, 3.239, 10.415], [6.766, 9.087, 8.961], [2.854, 0.858, 6.158], [1.548, 0.157, 5.486], [4.211, 0.313, 5.442], [0.986, 0.846, 10.029], [10.341, 7.043, 9.983], [8.57, 1.676, 16.312], [5.0, 4.106, 10.91], [6.926, 5.928, 11.267], [2.578, 4.34, 10.936], [4.683, 4.481, 6.995], [0.708, 10.411, 13.662], [7.716, 7.295, 11.801], [8.1, 7.25, 13.341], [9.13, 2.13, 9.727], [3.076, 2.492, 6.233], [8.795, 1.414, 17.922], [1.11, 7.949, 10.44], [6.43, 4.784, 8.878], [0.256, 5.494, 10.232], [9.149, 4.119, 7.89], [9.841, 1.8, 15.242], [2.651, 0.53, 7.768], [2.685, 9.824, 11.569], [9.586, 7.378, 6.877], [9.504, 0.503, 5.452], [8.792, 3.213, 5.451], [6.974, 1.133, 5.261], [3.555, 1.828, 11.168], [6.045, 9.573, 6.606], [3.974, 0.278, 11.465], [5.433, 1.809, 7.149], [8.686, 4.574, 6.396], [9.238, 1.239, 11.898], [8.093, 1.843, 10.905], [0.968, 4.518, 11.276], [1.196, 0.878, 8.402], [4.961, 0.276, 12.734], [10.424, 8.464, 5.979], [8.709, 10.322, 18.215], [5.278, 1.276, 15.606], [1.801, 2.689, 19.06], [10.466, 4.99, 14.744], [10.217, 1.252, 20.923], [3.442, 4.136, 18.6], [4.937, 8.295, 18.959], [1.537, 5.214, 18.827], [5.822, 10.255, 14.425], [10.375, 4.037, 18.604], [10.164, 8.883, 18.532], [6.793, 8.939, 18.467], [6.717, 5.031, 22.312], [4.04, 6.409, 14.396], [4.968, 8.983, 22.676], [6.436, 2.989, 17.044], [4.968, 7.615, 21.206], [0.367, 9.191, 12.618], [3.213, 3.781, 20.726], [6.717, 6.499, 20.917], [10.22, 3.781, 20.729], [10.216, 5.03, 22.315], [3.215, 1.252, 20.921], [8.358, 7.775, 15.373], [4.964, 3.734, 22.677], [1.47, 8.98, 22.678], [5.707, 4.497, 15.184], [10.216, 6.5, 20.922], [3.611, 0.363, 17.716], [1.469, 3.733, 22.689], [1.466, 0.923, 22.738], [8.467, 0.926, 22.737], [6.147, 0.349, 17.91], [8.463, 6.178, 22.735], [6.724, 3.779, 20.729], [4.968, 0.924, 22.73], [10.287, 2.052, 18.054], [4.968, 2.365, 21.205], [6.724, 9.028, 20.723], [1.856, 1.504, 17.436], [1.466, 7.615, 21.203], [1.466, 6.176, 22.736], [8.468, 7.617, 21.204], [1.442, 6.471, 17.189], [4.999, 2.623, 19.098], [9.369, 3.192, 14.514], [0.865, 1.967, 15.752], [1.409, 7.791, 19.005], [10.217, 10.277, 22.309], [3.1, 9.117, 18.516], [1.207, 10.231, 18.221], [7.578, 9.49, 14.712], [3.219, 6.501, 20.921], [6.719, 10.28, 22.308], [10.219, 9.029, 20.722], [2.733, 8.052, 16.834], [6.711, 4.083, 18.715], [8.45, 7.916, 19.147], [1.466, 2.368, 21.212], [8.469, 2.369, 21.21], [3.216, 10.276, 22.308], [8.472, 3.735, 22.687], [1.873, 9.853, 14.615], [3.195, 5.354, 16.835], [3.216, 5.029, 22.313], [6.721, 1.251, 20.918], [10.082, 7.845, 16.797], [4.969, 6.177, 22.739], [8.47, 8.983, 22.679], [2.865, 8.121, 14.791], [3.216, 9.028, 20.721], [8.566, 4.823, 18.389], [5.121, 5.217, 18.757], [3.134, 4.039, 14.249], [4.094, 4.924, 15.277], [7.061, 7.896, 16.816], [2.797, 5.612, 13.002], [8.086, 2.317, 19.062], [5.2, 1.654, 17.276], [7.57, 3.942, 15.471], [2.462, 7.55, 12.735], [4.616, 8.938, 15.005], [0.354, 4.681, 16.679]]}, "structure_after_r2SCAN": {"cell_angstrom": [10.5, 10.5, 28.0], "elements": "O Si Si Si O O O Si O O O O O O O Si O O Si Si O O Si O O Si O O Si O Si O Si O Si O O O Si O O O O O Si Si O O O Si O O O O Si O O Si O O O O O Si O Si O Si Si Si O O O O O Hf O Hf O O Hf Hf Hf Hf Hf O O O Hf O O O O Hf O Hf O O O O O O O O O O O O O Hf O Hf Hf O Hf Hf O O O O Hf Hf O O O Hf O O Hf O Hf Hf Hf O O O Hf O O O O Hf O O O O V O Mg O V Mg O O O", "tags": "11101010011010101100010010001110100001111110111101101010100001010011101011112111111121212122222122121222122212212221111121112221112222112212212111111111111", "positions_angstrom": [[1.454, 6.37, 15.086], [6.43, 9.696, 10.392], [1.775, 8.494, 11.779], [6.634, 8.382, 7.519], [3.736, 2.536, 17.053], [3.826, 2.789, 8.834], [7.157, 0.626, 10.645], [9.465, 2.589, 8.287], [0.504, 2.255, 7.823], [8.836, 5.538, 15.228], [9.075, 7.386, 10.812], [0.215, 10.23, 7.781], [6.827, 8.59, 11.525], [9.564, 5.928, 6.1], [4.874, 10.087, 10.271], [0.152, 10.073, 6.145], [0.488, 3.014, 11.133], [7.453, 3.289, 11.08], [8.408, 1.641, 5.85], [4.251, 2.934, 7.294], [5.741, 6.997, 7.521], [1.238, 1.058, 12.711], [5.97, 5.375, 7.442], [7.142, 5.053, 6.378], [10.005, 0.225, 14.447], [5.689, 0.572, 6.112], [8.088, 7.968, 6.976], [10.138, 7.206, 8.41], [0.378, 1.45, 11.399], [0.919, 4.988, 12.788], [6.539, 4.541, 10.506], [8.391, 1.663, 7.485], [3.772, 3.205, 10.421], [6.766, 9.087, 8.961], [2.854, 0.858, 6.158], [1.548, 0.157, 5.486], [4.211, 0.313, 5.442], [1.013, 0.777, 10.027], [10.39, 7.0, 9.973], [8.76, 1.445, 16.354], [5.053, 4.048, 10.92], [6.964, 5.907, 11.249], [2.642, 4.339, 10.934], [4.683, 4.481, 6.995], [0.835, 10.275, 13.645], [7.776, 7.252, 11.797], [8.172, 7.154, 13.33], [9.178, 2.123, 9.729], [3.076, 2.492, 6.233], [8.998, 1.21, 17.954], [1.195, 7.863, 10.412], [6.43, 4.784, 8.878], [0.276, 5.436, 10.222], [9.149, 4.119, 7.89], [10.003, 1.619, 15.275], [2.651, 0.53, 7.768], [2.779, 9.736, 11.57], [9.586, 7.378, 6.877], [9.504, 0.503, 5.452], [8.792, 3.213, 5.451], [6.974, 1.133, 5.261], [3.572, 1.793, 11.167], [6.045, 9.573, 6.606], [4.028, 0.252, 11.483], [5.433, 1.809, 7.149], [8.686, 4.574, 6.396], [9.311, 1.252, 11.919], [8.161, 1.83, 10.916], [1.019, 4.475, 11.26], [1.196, 0.878, 8.402], [5.02, 0.268, 12.745], [10.424, 8.464, 5.979], [8.918, 10.124, 18.274], [5.48, 1.055, 15.639], [2.009, 2.471, 19.065], [10.584, 4.846, 14.758], [10.429, 1.032, 20.93], [3.636, 3.921, 18.599], [5.147, 8.095, 18.966], [1.748, 4.998, 18.821], [5.947, 10.104, 14.37], [10.578, 3.833, 18.613], [10.367, 8.674, 18.533], [7.003, 8.742, 18.492], [6.929, 4.811, 22.319], [4.145, 6.213, 14.365], [5.18, 8.763, 22.683], [6.628, 2.838, 17.031], [5.18, 7.395, 21.213], [0.475, 9.073, 12.593], [3.424, 3.561, 20.733], [6.928, 6.279, 20.924], [10.432, 3.56, 20.736], [10.428, 4.81, 22.322], [3.426, 1.031, 20.928], [8.497, 7.656, 15.362], [5.176, 3.514, 22.684], [1.681, 8.76, 22.685], [5.827, 4.268, 15.061], [10.428, 6.279, 20.929], [3.829, 0.146, 17.729], [1.681, 3.513, 22.696], [1.678, 0.702, 22.746], [8.678, 0.706, 22.744], [6.368, 0.165, 17.946], [8.675, 5.958, 22.742], [6.936, 3.558, 20.736], [5.18, 0.704, 22.738], [10.49, 1.848, 18.082], [5.179, 2.145, 21.212], [6.936, 8.808, 20.73], [2.058, 1.282, 17.447], [1.678, 7.394, 21.21], [1.677, 5.956, 22.743], [8.679, 7.397, 21.211], [1.648, 6.266, 17.182], [5.206, 2.391, 19.093], [9.525, 3.025, 14.574], [1.035, 1.746, 15.773], [1.612, 7.564, 18.994], [10.429, 10.057, 22.316], [3.309, 8.896, 18.513], [1.431, 10.016, 18.249], [7.708, 9.371, 14.726], [3.43, 6.28, 20.928], [6.931, 10.06, 22.315], [10.431, 8.809, 20.729], [2.944, 7.847, 16.814], [6.922, 3.88, 18.725], [8.66, 7.702, 19.152], [1.678, 2.147, 21.219], [8.681, 2.149, 21.217], [3.428, 10.056, 22.315], [8.684, 3.514, 22.694], [1.992, 9.68, 14.587], [3.378, 5.123, 16.801], [3.428, 4.809, 22.32], [6.932, 1.031, 20.925], [10.252, 7.699, 16.775], [5.18, 5.956, 22.746], [8.682, 8.763, 22.686], [2.994, 7.951, 14.765], [3.428, 8.808, 20.728], [8.769, 4.629, 18.426], [5.31, 4.993, 18.767], [3.224, 3.861, 14.179], [4.221, 4.707, 15.211], [7.225, 7.736, 16.821], [2.887, 5.467, 12.962], [8.276, 2.114, 19.076], [5.402, 1.446, 17.311], [7.687, 3.799, 15.473], [2.568, 7.419, 12.694], [4.76, 8.752, 14.886], [0.499, 4.517, 16.686]]}, "run_times": ["melt and quench of 2 cells with the learned potential PET-MAD, 64 runs (155 atoms): 1,816 to 5,618 s each on 4 vCPUs (AMD EPYC, Intel Xeon).", "r²SCAN relaxation, 128 runs (155 atoms): 90 to 798 s each on 16 vCPUs (AMD EPYC, Intel Xeon).", "HSE06 single point, 4 runs (155 atoms): 434 to 780 s each on 16 vCPUs (AMD EPYC)."]}